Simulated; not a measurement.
{"formula": "RbBa2Bi3O9", "space_group": "P-3m1", "property": "phonon spectrum", "method": {"name": "harmonic phonons by finite displacements in r²SCAN", "program": "Our DFT code for the forces and phonopy 4.13 for the interpolation, with our own scripts for the force constants and sums", "known_error": "In our tests of r²SCAN, 11 of 136 crystals with a measured structure had an imaginary mode, and in 7 crystals whose lowest mode was at 20i to 73i cm⁻¹, VASP's lay within 9 cm⁻¹ of it."}, "notes": ["The force constants are from frozen waves at 4 distinct wavevectors, on a superlattice that is at least 12 Å across. The softest waves were calculated again with more k-points.", "The electrons are smeared by 0.15 eV, which weakens any anomaly that comes from the Fermi surface.", "The zone's boundary is listed only where a wave doubles the cell.", "In a metal an imaginary mode can depend on the functional: in our test on a compound without moments, one of about 70i cm⁻¹ in r²SCAN was a real 75 in PBEsol.", "The k-points can move a metal's low modes far: in our tests a denser mesh raised one by half in one metal, and made a large imaginary one real in another.", "The dispersion's lines are in the reciprocal axes of the conventional cell, and run from Γ up to the wave that doubles the primitive cell. A point with * is interpolated, which is least sure for the lowest branches, and can make a real mode imaginary.", "A negative frequency is an imaginary one.", "The vibrations are calculated without spin–orbit coupling, which can shift them with such heavy atoms."], "caution": "Some of these results are doubtful; see the notes after them.", "structure": {"cell": {"a": 6.109, "c": 7.474}, "sites": [["Rb", "1a", 0, 0, 0], ["Ba", "2d", "1/3", "2/3", 0.3337], ["Bi", "1b", 0, 0, 0.5], ["Bi", "2d", "1/3", "2/3", 0.8361], ["O", "3e", 0.5, 0, 0], ["O", "6i", 0.1711, 0.8289, 0.6556]], "relaxed_in": "r²SCAN", "starting_structure": "a calculated one, made by putting other elements into a structure from the Materials Project or the Crystallography Open Database and relaxing it with the learned potential PET-OMat"}, "values": {"has_imaginary_modes": true, "most_imaginary_frequency_cm-1": -51, "most_imaginary_at": "A", "highest_frequency_cm-1": 508, "optical_frequencies_at_gamma_cm-1": [45, 75, 75, 76, 76, 82, 82, 91, 91, 97, 111, 111, 112, 112, 133, 162, 179, 179, 183, 189, 189, 190, 193, 193, 196, 205, 205, 268, 268, 275, 275, 284, 304, 355, 411, 456, 456, 477, 477, 480, 487, 487], "frequencies_at_zone_boundary_cm-1": {"A": [-51, -28, -28, 56, 56, 68, 68, 86, 86, 89, 89, 93, 104, 104, 104, 107, 117, 117, 165, 178, 185, 185, 192, 192, 194, 204, 204, 218, 218, 238, 238, 256, 270, 281, 281, 286, 304, 443, 462, 462, 466, 466, 486, 504, 504], "M": [58, 69, 70, 70, 71, 76, 80, 82, 90, 96, 100, 102, 112, 123, 125, 131, 136, 145, 147, 158, 179, 185, 198, 198, 207, 216, 226, 236, 238, 239, 255, 257, 259, 288, 303, 305, 325, 407, 411, 450, 461, 466, 477, 482, 508], "L": [68, 70, 71, 72, 78, 79, 84, 85, 90, 93, 104, 111, 113, 118, 120, 122, 142, 150, 153, 155, 188, 193, 195, 200, 209, 212, 213, 215, 215, 256, 256, 259, 262, 293, 312, 336, 391, 400, 452, 457, 458, 474, 478, 485, 486]}, "dispersion_cm-1": {"(ζ, 0, 0)": {"ζ = 0": [0, 0, 0, 45, 75, 75, 76, 76, 82, 82, 91, 91, 97, 111, 111, 112, 112, 133, 162, 179, 179, 183, 189, 189, 190, 193, 193, 196, 205, 205, 268, 268, 275, 275, 284, 304, 355, 411, 456, 456, 477, 477, 480, 487, 487], "ζ = 1/4*": [44, 44, 58, 73, 74, 74, 80, 81, 82, 86, 98, 103, 108, 113, 118, 119, 125, 147, 149, 154, 175, 190, 194, 195, 196, 205, 208, 213, 214, 235, 259, 265, 268, 271, 308, 319, 330, 387, 451, 455, 457, 475, 481, 486, 498], "ζ = 1/2": [58, 69, 70, 70, 71, 76, 80, 82, 90, 96, 100, 102, 112, 123, 125, 131, 136, 145, 147, 158, 179, 185, 198, 198, 207, 216, 226, 236, 238, 239, 255, 257, 259, 288, 303, 305, 325, 407, 411, 450, 461, 466, 477, 482, 508]}, "(ζ, ζ, 0)": {"ζ = 0": [0, 0, 0, 45, 75, 75, 76, 76, 82, 82, 91, 91, 97, 111, 111, 112, 112, 133, 162, 179, 179, 183, 189, 189, 190, 193, 193, 196, 205, 205, 268, 268, 275, 275, 284, 304, 355, 411, 456, 456, 477, 477, 480, 487, 487], "ζ = 1/3*": [66, 72, 72, 77, 77, 77, 82, 84, 90, 90, 98, 98, 100, 114, 114, 142, 142, 146, 151, 166, 166, 201, 207, 207, 222, 222, 223, 237, 237, 241, 241, 246, 250, 309, 309, 309, 370, 370, 374, 446, 466, 466, 489, 489, 497], "ζ = 1/2": [58, 69, 70, 70, 71, 76, 80, 82, 90, 96, 100, 102, 112, 123, 125, 131, 136, 145, 147, 158, 179, 185, 198, 198, 207, 216, 226, 236, 238, 239, 255, 257, 259, 288, 303, 305, 325, 407, 411, 450, 461, 466, 477, 482, 508]}, "(0, 0, ζ)": {"ζ = 0": [0, 0, 0, 45, 75, 75, 76, 76, 82, 82, 91, 91, 97, 111, 111, 112, 112, 133, 162, 179, 179, 183, 189, 189, 190, 193, 193, 196, 205, 205, 268, 268, 275, 275, 284, 304, 355, 411, 456, 456, 477, 477, 480, 487, 487], "ζ = 1/4*": [-24, 34, 34, 50, 50, 55, 77, 77, 82, 82, 83, 87, 99, 103, 103, 121, 121, 141, 149, 182, 182, 186, 190, 190, 191, 201, 201, 206, 206, 229, 254, 254, 280, 280, 280, 297, 317, 434, 456, 456, 474, 474, 482, 496, 496], "ζ = 1/2": [-51, -28, -28, 56, 56, 68, 68, 86, 86, 89, 89, 93, 104, 104, 104, 107, 117, 117, 165, 178, 185, 185, 192, 192, 194, 204, 204, 218, 218, 238, 238, 256, 270, 281, 281, 286, 304, 443, 462, 462, 466, 466, 486, 504, 504]}}, "density_of_states": {"bin_width_cm-1": 40, "percent_of_modes": [1, 13, 20, 10, 11, 12, 8, 5, 3, 1, 2, 9, 5], "percent_imaginary": 0.1}, "mean_frequency_cm-1": null, "zero_point_energy_meV_per_atom": null, "vibrational_entropy_J_per_K_mol_atoms": null, "isochoric_heat_capacity_J_per_K_mol_atoms": null}, "ground_state": {"method": "r²SCAN", "program": "our DFT code", "energy_above_hull_meV_per_atom": 0, "magnetic_order": "none"}, "notes_on_the_results": {"notes": ["There are imaginary modes at 1 of the 4 wavevectors that were calculated. The lowest calculated mode is 51i cm⁻¹ at A. It has 100% of its kinetic energy on O, and moves the atoms mostly perpendicular to c. O moves furthest. So the crystal, as calculated, would distort at 0 K, unless zero-point motion prevents it. Heat can make such a structure stable, which harmonic phonons can't show.", "The sums over the modes don't count as values, since they need every mode to be real. With every imaginary mode, which is 0.1% of all, taken as a real one of the same size, the sums over the zone give a mean frequency of 218 cm⁻¹, a zero-point energy of 40.5 meV per atom, and at 298 K an entropy of 30.3 and a heat capacity of 22.2 J/(K·mol of atoms).", "It's calculated as a metal, without LO–TO splitting, so if the real crystal has a gap, the top of each band of modes may be too low.", "The remaining notes are on the crystal's structure and ground state.", "By the formula's charges, its Bi has a partly filled s shell, so in the real crystal those ions may split into two valences and open a gap. In our tests BaBiO₃, SrBiO₃ and BiO₂ were metals with one Bi site, but had gaps in lower forms with two."]}, "run_times": {"this_property": ["Our DFT code, r²SCAN single point (15 atoms, 144 k-points): 36 s on 4 vCPUs (Intel Xeon).", "Our DFT code, r²SCAN single point, 60 runs: from 9 s (15 atoms, 144 k-points) to 2.2 min (30 atoms, 256 k-points) on 16 vCPUs, summing to 35 min.", "phonopy, phonon spectrum and thermal properties from given force constants (15 atoms): 3 s on 4 vCPUs (Intel Xeon).", "phonopy, phonon density of states from given force constants (15 atoms): 2 s on 4 vCPUs (Intel Xeon).", "phonopy, phonon dispersion from given force constants (15 atoms): 2 s on 4 vCPUs (Intel Xeon).", "Together these used 9.3 vCPU-hours."]}}